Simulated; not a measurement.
{"formula": "Au8In2Sn", "space_group": "Immm", "property": "Mössbauer parameters", "of": {"nucleus": "197Au"}, "method": {"name": "r²SCAN", "program": "dft", "known_error": "Those of linear gold(I) were 11 to 38% too small, and those of square-planar gold(III) up to 1.9 mm/s off, most of all where the measured one is near zero."}, "notes": ["Spin–orbit coupling is left out, which can move the gradients at and beside Au, In and Sn. In our tests it moved some heavy elements' by next to nothing, and Bi's in Bi₂Se₃ by over half."], "values": {"sites": {"Au1": {"isomer_shift_mm_per_s": null, "quadrupole_splitting_mm_per_s": 0.73, "Vzz_1e21_V_per_m2": 6.56, "asymmetry": 0.55, "Vzz_axis": "along b"}, "Au2": {"isomer_shift_mm_per_s": null, "quadrupole_splitting_mm_per_s": 1.25, "Vzz_1e21_V_per_m2": 11.0, "asymmetry": 0.66, "Vzz_axis": "along a"}, "Au3": {"isomer_shift_mm_per_s": null, "quadrupole_splitting_mm_per_s": 1.0, "Vzz_1e21_V_per_m2": 9.34, "asymmetry": 0.28, "Vzz_axis": "at 71° to its shortest bond (to Au)"}}}, "structure": {"cell": {"a": 4.083, "b": 8.842, "c": 11.917}, "sites": [["Au", "4g", 0, 0.2499, 0], ["Au", "4i", 0, 0, 0.174], ["Au", "8l", 0, 0.2367, 0.335], ["In", "4j", 0.5, 0, 0.3544], ["Sn", "2b", 0, 0.5, 0.5]], "relaxed_in": "r²SCAN", "starting_structure": "a calculated one from the Alexandria database"}, "ground_state": {"method": "r²SCAN", "program": "dft", "energy_above_hull_meV_per_atom": 36, "magnetic_order": "none"}, "notes_on_the_results": {"notes": ["The parameters are for atoms at rest. Velocities are for the γ ray of 77.3 keV. The splitting has the sign of eQVzz, for the ground level's tabulated quadrupole moment Q of +547 mb (Stone, IAEA, INDC(NDS)-0833, 2021). A site's number counts its element's sites in the structure's order.", "At Au1 the isomer shift comes out as +1.19 mm/s.", "At Au2 the isomer shift comes out as +0.46 mm/s.", "At Au3 the isomer shift comes out as +0.58 mm/s.", "By Löwdin's projections in the DFT code, Au1's d orbitals hold 9.70 electrons, and dxy + dx²−y² − (dxz + dyz)/2 − dz² is +0.02, with z along the axis of Vzz; Au2's d orbitals hold 9.71 electrons, and dxy + dx²−y² − (dxz + dyz)/2 − dz² is +0.01, with z along the axis of Vzz; Au3's d orbitals hold 9.73 electrons, and dxy + dx²−y² − (dxz + dyz)/2 − dz² is −0.02, with z along the axis of Vzz. These counts move charge from anions to cations, so they compare only between sites with like neighbours, and to about 0.03 electron. A positive imbalance makes Vzz more positive, but uneven p orbitals, which aren't counted, often outweigh it.", "The isomer shift is against a source in Pt, from the density at the nucleus by a straight line that is fitted to the measured shifts of 12 sites. It misses those by nearly a fifth of their range, so the shift isn't given as a value.", "The remaining notes are on the crystal's structure and ground state.", "The crystal's relaxation began in space group C2/m with 11 atoms in the primitive cell, and ended within 0.03 Å of the higher symmetry of space group Immm."]}, "run_times": {"this_property": ["r²SCAN single point with electric field gradients (11 atoms, 864 k-points): 54 s on 16 vCPUs (Intel Xeon).", "r²SCAN single point with electric field gradients on a coarser k-mesh as a check (11 atoms, 432 k-points): 59 s on 4 vCPUs (Intel Xeon).", "r²SCAN single point (11 atoms, 384 k-points): 30 s on 16 vCPUs (AMD EPYC).", "Together these used 26 vCPU-minutes."]}}